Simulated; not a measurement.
{"material": "amorphous B₅₅Si₂₄Y₂₁ oxide", "family": "silicate glasses and oxynitrides", "design": {"base": "B", "second": "Y", "second_percent": 21, "third": "Si", "third_percent": 24, "fourth": null, "fourth_percent": 0, "nitrogen": 0}, "nominal_atomic_percent": {"B": 20.99, "O": 61.83, "Si": 9.16, "Y": 8.02}, "method": "One cell of this glass, which learned potentials quenched from the melt and DFT then relaxed. One cell's values scatter about the glass's. Springs kept the hot anions from pairing. So fast a quench leaves more disorder than a real glass has, and the composition may really crystallise or unmix. VASP then calculated the cells in r²SCAN+rVV10 at one k-point, without spin. A cell counts as relaxed if no force is over 0.15 eV/Å. A learned potential proposes how the ions follow a strain or a field, and directions in which it slides are pinned. That can leave one cell's modulus a fifth too high. The moduli are Voigt's averages, an upper bound. Neighbours are counted within 1.32 times the cation's usual distance to its three nearest anions, and their means are over the cations. The mean bond length averages each kind of bond's median. The formation energy is from the elements' crystals and molecules, whose runs had their own cutoff and k-meshes, with no correction. The electrons' responses are plain r²SCAN's. The spectrum is of independent electrons on a finer mesh, with the empty bands raised by HSE06's shift. Tauc's line is fitted where α is 30,000 to 200,000 per cm, and no gap is given where it ends well below the cells' lowest transitions. The index is at 633 nm, from ε∞ in a finite field, with that spectrum's dispersion.", "check_against_measurements": {"summary": "Against measurements on dense films and bulk glasses of oxides and oxynitrides, this method's mean error, and its root-mean-square error in a change, were: density 1% low and 5% (45 cases); Young's modulus 18% low and 21% (29 cases); index 1% high and 3% (34 cases); dielectric constant κ 3% low and 37% (76 cases); Tauc gap 13% low and 23% (31 cases, and 1 with no value). Over amorphous materials of all sorts, they were 1% high and 2% for 50 bond lengths, and 1% high and 13% for 53 coordination numbers. No formation energy or thermal conductivity was compared.", "properties": {"density": {"bar": "met", "least_change_taken_as_resolved": "12%"}, "Young's modulus": {"bar": "missed, with an error in a change of 21% (23% among films), against a bar of 11% and 64% for predicting no change", "least_change_taken_as_resolved": "26%"}, "refractive index": {"bar": "missed, with an error in a change of 4.1% among films, against a bar of 3.5% and 19% for predicting no change", "least_change_taken_as_resolved": "7%"}, "dielectric constant κ": {"bar": "missed, with an error in a change of 37% (45% among films), against a bar of 15% and 90% for predicting no change", "least_change_taken_as_resolved": "57%"}, "Tauc gap": {"bar": "missed, with an error in a change of 23%, against a bar of 9% and 39% for predicting no change", "least_change_taken_as_resolved": "26%"}, "mean bond length": {"bar": "missed, with an error in a change of 2.7% among films, against a bar of 2% and 22% for predicting no change", "least_change_taken_as_resolved": "4%"}, "mean coordination number": {"bar": "missed, with an error in a change of 13% (15% among films), against a bar of 10% and 69% for predicting no change", "least_change_taken_as_resolved": "17%"}}}, "atoms_in_the_cell": {"B": 22, "O": 63, "Si": 9, "Y": 8}, "density_g_per_cm3": 3.112, "youngs_modulus_gpa": 84.485, "mean_coordination": 4.154, "mean_bond_length_angstrom": 1.765, "formation_energy_ev_per_atom": -2.931, "static_dielectric_constant": 7.88, "refractive_index": 1.657, "tauc_gap_ev": 6.722, "bulk_modulus_gpa": 71.283, "shear_modulus_gpa": 32.433, "electronic_dielectric_constant": 2.706, "hse06_gap_between_levels_at_gamma_ev": 6.415, "failures": [], "structure_from_the_learned_potential": {"cubic_cell_side_angstrom": 10.609, "positions_angstrom": {"B": [[10.586, 1.694, 5.976], [4.742, 1.544, 8.815], [6.533, 2.805, 3.124], [2.97, 8.849, 3.324], [5.242, 7.725, 3.612], [2.601, 3.864, 7.031], [1.416, 10.107, 6.159], [6.045, 7.051, 9.316], [2.11, 6.42, 3.489], [10.038, 5.622, 5.189], [2.821, 0.732, 2.743], [8.563, 2.542, 8.963], [0.843, 1.648, 3.864], [5.23, 0.941, 2.229], [9.844, 8.996, 1.24], [4.93, 9.532, 0.754], [5.478, 3.778, 10.011], [7.262, 9.007, 0.598], [2.178, 2.476, 0.97], [9.834, 9.11, 5.721], [6.116, 0.135, 7.136], [10.214, 10.257, 3.439]], "O": [[4.331, 7.141, 5.981], [5.19, 9.674, 6.693], [5.671, 3.36, 3.981], [10.35, 7.748, 0.789], [0.077, 0.843, 3.041], [1.246, 8.826, 9.643], [4.328, 8.747, 3.362], [3.463, 3.267, 6.16], [9.061, 4.642, 4.841], [1.637, 3.052, 7.76], [2.592, 1.288, 1.448], [2.671, 9.789, 5.896], [0.104, 5.588, 6.349], [7.312, 9.553, 9.96], [7.899, 3.151, 3.228], [10.139, 10.171, 0.511], [2.476, 5.602, 4.507], [8.881, 8.226, 6.001], [2.525, 5.178, 7.31], [10.554, 6.919, 8.786], [0.492, 9.037, 6.296], [7.195, 6.862, 9.975], [6.473, 8.046, 4.015], [6.054, 1.15, 6.075], [8.29, 8.759, 1.421], [1.717, 3.502, 1.738], [9.536, 9.717, 8.675], [1.644, 6.037, 2.287], [10.137, 9.148, 2.679], [2.19, 1.536, 3.836], [9.526, 3.307, 9.4], [6.341, 1.71, 2.338], [7.858, 5.801, 2.672], [4.932, 6.417, 3.213], [9.646, 10.069, 4.717], [6.418, 4.479, 6.364], [6.08, 7.535, 7.998], [7.601, 2.965, 7.999], [5.115, 0.209, 1.091], [8.346, 5.458, 7.904], [2.364, 6.861, 10.307], [4.921, 2.571, 9.686], [10.069, 4.411, 2.326], [3.458, 1.287, 8.296], [5.727, 0.73, 8.434], [5.893, 4.635, 8.973], [9.469, 1.882, 6.641], [1.022, 0.799, 6.302], [10.239, 6.598, 4.283], [3.845, 9.158, 0.043], [4.848, 6.905, 9.989], [7.448, 10.216, 7.417], [4.264, 0.911, 3.194], [0.494, 5.424, 0.066], [0.932, 0.771, 9.084], [2.393, 9.967, 2.854], [3.493, 8.139, 8.152], [5.595, 4.191, 0.669], [2.174, 7.799, 3.799], [2.191, 2.731, 10.224], [8.33, 1.313, 9.507], [0.217, 2.411, 4.804], [5.979, 8.639, 1.056]], "Si": [[8.074, 10.499, 8.877], [0.734, 7.213, 10.219], [0.232, 10.057, 9.673], [4.795, 8.174, 7.114], [0.819, 4.848, 1.554], [7.047, 4.517, 7.85], [2.045, 1.896, 8.868], [3.485, 7.843, 9.761], [8.751, 4.564, 3.207]], "Y": [[0.08, 4.748, 8.432], [8.527, 7.794, 3.645], [6.095, 6.123, 1.33], [8.557, 7.588, 8.131], [3.862, 1.078, 5.535], [1.963, 7.033, 6.169], [4.617, 5.025, 5.069], [7.63, 2.648, 5.703]]}}, "structure_relaxed_by_dft": {"cubic_cell_side_angstrom": 10.565, "positions_angstrom": {"B": [[0.042, 1.928, 6.091], [4.819, 1.474, 8.838], [6.396, 2.784, 3.176], [2.961, 8.777, 3.309], [5.208, 7.667, 3.707], [2.741, 3.804, 6.978], [1.382, 10.2, 6.182], [5.837, 7.1, 9.264], [2.029, 6.372, 3.473], [10.035, 5.605, 5.192], [2.825, 0.659, 2.664], [8.296, 2.596, 9.14], [0.885, 1.584, 3.88], [5.253, 0.989, 2.039], [9.891, 8.889, 1.189], [4.953, 9.575, 0.604], [5.349, 3.781, 10.034], [7.305, 8.947, 0.541], [2.228, 2.46, 1.018], [9.89, 8.945, 5.756], [6.216, 0.13, 7.072], [10.247, 10.079, 3.426]], "O": [[4.324, 7.191, 5.805], [5.274, 9.661, 6.55], [5.485, 3.147, 4.089], [10.293, 7.624, 0.655], [0.076, 0.762, 3.118], [1.649, 9.073, 9.316], [4.317, 8.704, 3.405], [3.471, 3.057, 6.107], [8.964, 4.72, 4.845], [1.764, 3.171, 7.833], [2.58, 1.214, 1.373], [2.653, 10.137, 5.859], [0.173, 5.462, 6.334], [7.493, 9.384, 9.813], [7.73, 3.226, 3.364], [10.309, 10.027, 0.471], [2.385, 5.525, 4.464], [8.953, 8.07, 6.12], [2.915, 5.135, 7.057], [10.517, 6.691, 8.767], [0.632, 8.97, 6.248], [7.005, 6.824, 9.929], [6.46, 8.001, 4.063], [6.24, 1.171, 6.043], [8.314, 8.741, 1.406], [1.682, 3.362, 1.887], [9.709, 9.716, 8.592], [1.558, 5.978, 2.259], [10.213, 8.997, 2.618], [2.231, 1.483, 3.782], [9.043, 3.509, 9.719], [6.308, 1.825, 2.224], [7.792, 5.829, 2.615], [4.9, 6.367, 3.261], [9.619, 9.799, 4.669], [6.297, 4.448, 6.365], [6.011, 7.524, 7.918], [7.414, 2.947, 8.071], [5.243, 0.303, 0.881], [8.193, 5.419, 7.853], [2.242, 6.909, 10.22], [5.087, 2.485, 9.708], [9.964, 4.309, 2.396], [3.498, 1.271, 8.419], [5.765, 0.641, 8.38], [5.693, 4.662, 8.974], [9.683, 2.58, 6.842], [0.641, 0.756, 6.489], [10.267, 6.591, 4.301], [3.801, 9.277, 10.561], [4.639, 7.086, 9.892], [7.574, 10.182, 7.348], [4.295, 0.831, 3.008], [0.49, 5.13, 0.122], [0.908, 1.034, 9.215], [2.374, 9.871, 2.793], [3.434, 8.145, 7.937], [5.341, 4.243, 0.724], [2.159, 7.738, 3.785], [2.364, 2.882, 10.282], [8.35, 1.283, 9.496], [0.28, 2.398, 4.811], [5.99, 8.683, 0.963]], "Si": [[8.222, 10.44, 8.801], [0.637, 6.733, 10.25], [0.453, 10.082, 9.583], [4.789, 8.18, 6.983], [0.786, 4.683, 1.672], [6.858, 4.507, 7.88], [2.155, 2.005, 8.949], [3.122, 8.133, 9.585], [8.627, 4.593, 3.215]], "Y": [[10.317, 4.452, 8.294], [8.496, 7.781, 3.671], [5.912, 6.183, 1.287], [8.478, 7.536, 8.231], [4.128, 1.109, 5.294], [1.967, 6.945, 6.188], [4.478, 4.968, 5.099], [7.675, 2.777, 5.753]]}}, "run_times": ["melt and quench on the learned potential PET-MAD-S 1.6 (with VASP's single points, to correct its pressure), 6 runs (97 to 102 atoms): 6,422 to 9,020 s each on 4 vCPUs (AMD EPYC).", "r²SCAN+rVV10 relaxation in VASP, 6 runs (97 to 102 atoms): 378 to 991 s each on 16 vCPUs (AMD EPYC, Intel Xeon).", "r²SCAN response to a field in VASP, 4 runs (97 to 102 atoms): 1,168 to 2,226 s each on 16 vCPUs (AMD EPYC).", "r²SCAN+rVV10 force constants in VASP, 4 runs (97 to 102 atoms): 418 to 578 s each on 16 vCPUs (AMD EPYC, Intel Xeon).", "r²SCAN+rVV10 elastic constants in VASP, 6 runs (97 to 102 atoms): 683 to 1,179 s each on 16 vCPUs (AMD EPYC, Intel Xeon).", "HSE06 levels in VASP, 4 runs (97 to 102 atoms): 110 to 182 s each on 16 vCPUs (AMD EPYC, Intel Xeon).", "r²SCAN optical spectrum in VASP, 4 runs (97 to 102 atoms): 380 to 589 s each on 16 vCPUs (AMD EPYC, Intel Xeon).", "r²SCAN response to a field in VASP (again, by damped steps, as the Born charges had missed their sum rule) (102 atoms): 1,980 s on 16 vCPUs (Intel Xeon)."]}